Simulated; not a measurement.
{"formula": "Ti2FeIr2AuAl2", "space_group": "P-4m2", "property": "magnetocrystalline anisotropy and orbital moments", "method": {"name": "r²SCAN with spin–orbit coupling, in the projected form, by second variation, summed by tetrahedra", "program": "dft", "known_error": "On 20 ferromagnetic metals in our tests, given their measured structures and orders, it had the measured easy direction for 16 and the anisotropy constant within a factor of two for 10, but another order can reverse its sign. r²SCAN has no unique form for spins that can tilt. On 60 random magnets with small cells, in the DFT code but with smearing, older PAW data and coarser k-meshes, the spin–orbit part in its multicollinear form, which we trust less, differed from the projected form's by a median of 21%, and had the other sign for 6. In the projected form, second variation came within 10% of self-consistent runs for 56 of the 58 of those that had both."}, "notes": ["In the calculated order, spins are opposed in all of the Fe–Fe pairs at 4.27 Å and in none at 6.04 Å. The real crystal's pattern can be another.", "With so heavy an element, second variation can be a third off a self-consistent result.", "The anisotropy is for 0 K, and includes the dipolar energy. We haven't tested the orbital moments against measurements.", "An element's sites are numbered as they come in the structure.", "The remaining notes are on the crystal's structure and ground state.", "r²SCAN puts the magnetic metals Cr, Fe and Co too low in energy beside many of their compounds, so one that has been made can seem unstable, most of all where that element is among its competing phases.", "r²SCAN can give a metal moments that are too large, or that the real one lacks, and can choose the wrong order."], "structure": {"cell": {"a": 4.272, "c": 6.323}, "sites": [["Ti", "2g", 0, 0.5, 0.2325], ["Fe", "1a", 0, 0, 0], ["Ir", "1b", 0.5, 0.5, 0], ["Ir", "1d", 0, 0, 0.5], ["Au", "1c", 0.5, 0.5, 0.5], ["Al", "2g", 0, 0.5, 0.76]], "relaxed_in": "r²SCAN", "starting_structure": "a calculated one from the Open Quantum Materials Database"}, "values": {"anisotropy_constant_MJ_per_m3": 1.02, "anisotropy_energy_meV_per_magnetic_atom": 0.74, "easy_axis": "c", "direction_is_clear_of_the_k_point_error": true, "orbital_moments_μB": {"spins along c": {"Fe": 0.021, "Ir2": 0.013}, "spins along a": {"Fe": 0.024, "Ir2": 0.027}}}, "ground_state": {"method": "r²SCAN", "program": "dft", "energy_above_hull_meV_per_atom": 75, "magnetic_order": "antiferromagnetic"}, "notes_on_the_results": {"notes": ["Spin–orbit coupling is added to the collinear state by second variation. In r²SCAN the spin moments within atomic spheres are Fe ±2.03, Ir2 ±0.13 μB.", "The easy axis is c. Spins at right angles to it, along a, cost 0.74 meV per magnetic atom more, so K = 1.02 MJ/m³, to within about 0.06 from the k-points and how they are summed.", "In meV per magnetic atom, the energy along a less that along c is made of +0.68 from spin–orbit coupling in second variation with smearing, +0.05 from removing the smearing and +0.01 from the dipolar fields between the atoms (without a sample's shape). Half the change in each element's spin–orbit energy is Ti +0.02, Fe −0.02, Ir +0.60, Au −0.02, Al +0.00. That splits what two elements cause together equally between them, and would add up to the first part if second order were exact.", "Orbital moments are means over a site's atoms, projected on orthogonalised (Löwdin) atomic orbitals, in second variation, and positive where parallel to the atom's spin.", "The dipolar part is summed over the spin density of the run without spin–orbit coupling. It leaves out each atom's field on itself, taking an atom to be all the points that lie nearest to it.", "In its projected form, r²SCAN sees the spin density only along the direction that is being tested, so a tilt of the spins away from that direction has no exchange field.", "The finest k-mesh has 1,728 points. The directions' energies are summed on it by tetrahedra, which have no smearing but converge more slowly with the k-mesh. The density, the spin and orbital moments and the elements' shares have a Gaussian smearing of 0.1 eV. The PAW data and the cutoff, of 627 eV, are the defaults of the DFT code."]}, "run_times": {"this_property": ["r²SCAN single point (16 atoms, 216 k-points, spin-polarised): 53 s on 8 vCPUs (Intel Xeon).", "NumPy and SciPy, dipolar sum over the spin density: 10 s on 8 vCPUs (Intel Xeon).", "r²SCAN single point with force-theorem magnetic anisotropy, continued from the converged state (16 atoms, 216 k-points, 1,728-point k-mesh for the non-self-consistent bands, spin-polarised): 6.9 min on 8 vCPUs (Intel Xeon).", "Together these used 64 vCPU-minutes."]}}